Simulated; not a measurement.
{"formula": "Zn2GeTe4", "space_group": "I-42m", "property": "second-order optical susceptibility", "method": {"name": "r²SCAN perturbation theory to third order, for the electrons at low frequency with the ions held, on the structure from r²SCAN+rVV10", "program": "The DFT code, with our own scripts for the figures over directions", "known_error": "In our tests on CdTe, ZnGeP₂, GaAs and ZnO, whose gaps in r²SCAN are under 1.5 eV, the largest entries were 1.2, 1.2, 1.35 and 3.2 times those measured with infrared light (ZnO's by Zu et al., arXiv:2304.14532), and a smaller entry was far rougher."}, "notes": ["The response has local fields but no excitons, and keeps r²SCAN's own gap, which is about 0.7 eV on its k-mesh, though a mesh can miss the band edges.", "d is half of χ⁽²⁾, in Voigt's notation with x, y and z along a, b and c. Symmetry, and Kleinman's at low frequency, gives the entries that aren't listed, and all change sign in the inverted crystal.", "A powder's d is Kurtz and Perry's root mean square over orientations, which ignores phase matching. The largest d is a size, without its sign.", "A direction in square brackets is a lattice vector's.", "The values leave out spin–orbit coupling.", "The remaining notes are on the crystal's structure and ground state.", "Without spin–orbit coupling, a narrow gap in r²SCAN+rVV10 of a compound of Sb, Te, Hg or Tl can be too wide as well as too narrow.", "With spin–orbit coupling a gap in r²SCAN+rVV10 is usually too narrow, so it needn't be nearer the real one than the gap without."], "structure": {"cell": {"a": 6.056, "c": 11.534}, "sites": [["Zn", "4d", 0, 0.5, 0.25], ["Ge", "2a", 0, 0, 0], ["Te", "8i", 0.2398, 0.2398, 0.3828]], "relaxed_in": "r²SCAN+rVV10", "starting_structure": "a calculated one, made by putting other elements into a structure from the Materials Project or the Crystallography Open Database and relaxing it with the learned potential PET-OMat"}, "values": {"powder_d_pm_per_V": 137, "largest_d_with_pump_and_harmonic_polarised_alike_pm_per_V": 187, "light_polarised_for_that_d": "along [221]", "d_pm_per_V": {"d14": -162}, "refractive_indices_for_light_polarised": {"across c": 3.066, "along c": 3.138}, "miller_ratio_pm_per_V": 0.219}, "ground_state": {"method": "r²SCAN+rVV10", "program": "dft", "energy_above_hull_meV_per_atom": 17, "magnetic_order": "none"}, "notes_on_the_results": {"notes": ["Miller's ratio is the powder's d over the cube of the mean linear susceptibility. The run bounds its own numerical error at 0.07 pm/V in an entry of d."]}, "run_times": {"this_property": ["r²SCAN DFPT Raman tensors and χ⁽²⁾ with their ground state (7 atoms, 4×4×4 k-mesh, 9×9×9 k-mesh for the density and further k-points of its own for the field's response): 5.9 min on 16 vCPUs (Intel Xeon)."]}}